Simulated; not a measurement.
{"formula": "BiSCl", "space_group": "Pnma", "property": "the gap in a hybrid made for molecules, with unscreened exchange at long range", "method": {"name": "a long-range corrected hybrid, starting from the crystal as relaxed in r²SCAN+rVV10", "program": "dft", "settings": {"hybrid": "CAM-B3LYP"}, "run_in": "CAM-B3LYP", "as_run": ["The DFT code calculated the crystal as relaxed in r²SCAN+rVV10, with no atom moved, in CAM-B3LYP, which has 19% exact exchange at short range and 65% at long range, with parameters fitted to molecules."], "in_general": "CAM-B3LYP (Yanai et al., 2004) and LC-ωPBE (Vydrov and Scuseria, 2006) lack a crystal's screening. Spin–orbit coupling and zero-point motion are left out. Allowing for those, in our tests CAM-B3LYP's gaps were 1 to 3 eV too wide in semiconductors and main-group oxides, and LC-ωPBE's 4 to 5, reaching 5 and 7 with partly filled d shells. CAM-B3LYP was within about 1 eV in alkali halides and alkaline-earth fluorides. The DFT code gives the levels and the moments. Our own scripts find the band edges, taking levels between the k-mesh's points from a like hybrid of shorter range.", "caveats": ["Spin–orbit coupling, which is left out, may narrow this gap. In our tests on 266 insulators with bismuth, pooled over methods from PBE and r²SCAN to hybrids and G₀W₀, it took 0.45 eV off the gap in the median, and up to 1.7."]}, "notes": ["The DFT code calculated the crystal as relaxed in r²SCAN+rVV10, with no atom moved, in CAM-B3LYP, which has 19% exact exchange at short range and 65% at long range, with parameters fitted to molecules."], "values": {"band_gap_by_CAM-B3LYP_in_eV": 5.13}, "structure": {"cell": {"a": 7.815, "b": 3.99, "c": 9.898}, "sites": [["Bi", "4c", 0.1394, 0.25, 0.1342], ["S", "4c", 0.3225, 0.25, 0.451], ["Cl", "4c", 0.0175, 0.25, 0.6909]], "relaxed_in": "r²SCAN+rVV10", "starting_structure": "a measured one from the Crystallography Open Database"}, "notes_on_the_results": {"notes": ["Band gap (CAM-B3LYP): 5.13 eV, indirect, from a point near k = (0, 0.19, 0) to Γ. The least direct gap is 5.22 eV, at Γ. Spin–orbit coupling, which is left out, may narrow this gap. In our tests on 266 insulators with bismuth, pooled over methods from PBE and r²SCAN to hybrids and G₀W₀, it took 0.45 eV off the gap in the median, and up to 1.7. r²SCAN+rVV10's own gap is 2.13 eV, and its least direct gap is 2.22 eV. Here k is in the reciprocal axes of the conventional cell."]}, "run_times": {"this_calculation": ["CAM-B3LYP single point (12 atoms, 32 k-points): 87 s on 16 vCPUs (Intel Xeon).", "The DFT code, double-range-separated hybrid single point with band energies (12 atoms, 32 k-points, bands at 2 k-points): 1.7 min on 16 vCPUs (Intel Xeon).", "Together these used 50 vCPU-minutes."]}}